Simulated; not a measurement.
{"formula": "Mg3MoN4", "space_group": "Pmn2_1", "property": "spontaneous polarisation and its reversal", "method": {"name": "r²SCAN, by the Berry phase along a path from a relaxed non-polar structure, at 0 K", "program": "The DFT code, with our own scripts for that structure, the path, the branch and the barrier", "known_error": "In our tests on 22 ferroelectric phases, the polarisation at 0 K was typically 28% from the one measured at finite temperature and usually too high, by half or more in all five with barriers under 5 meV per atom. At worst it was 6.6 times the measured one in SrBi₂Ta₂O₉ and 3.5 times in Sn₂P₂S₆, or 1.9 and 2.3 times other published values, which we took up only after seeing those misses. No measurement tests the barrier or the field."}, "notes": ["The polarisation is the change from the reference, a non-polar structure halfway to the reversed crystal, on the one branch that the Berry phase follows over 10 points of a path from there to the crystal, which are interpolated and not relaxed. It is the charge that this route carries, and one that moves other atoms, or turns whole molecules, can give another size or the opposite sign.", "The reference was relaxed with its symmetry held, and is given with its own axes, origin and order of sites.", "The shifts of the crystal's sites run from the reference to the crystal, and are measured from the mean of the N atoms.", "The reference is the top of the path. Another route could be easier.", "The ideal field comes from the path's steepest slope of the energy against the polarisation, with the whole crystal turning over at once. Real crystals switch at far lower fields, by moving the walls between domains, if they don't break down first.", "The remaining notes are on the crystal's structure and ground state.", "The gap in r²SCAN is typically 20 to 30% too narrow, by our tests."], "caution": "The crystal's structure or ground state is in some doubt; see the notes after the results.", "structure": {"cell": {"a": 6.727, "b": 5.816, "c": 5.227}, "sites": [["Mg", "2a", 0, 0.1612, 0], ["Mg", "4b", 0.2476, 0.3309, 0.4993], ["Mo", "2a", 0, 0.8293, 0.4905], ["N", "2a", 0, 0.1351, 0.5967], ["N", "2a", 0, 0.8266, 0.1379], ["N", "4b", 0.2306, 0.6774, 0.5974]], "relaxed_in": "r²SCAN", "starting_structure": "a calculated one from the Materials Project"}, "values": {"spontaneous_polarisation_μC_per_cm2": 114, "switching_barrier_upper_bound_meV_per_atom": 85.1, "polar_well_depth_upper_bound_meV_per_atom": 85.1, "ideal_switching_field_upper_bound_MV_per_cm": 22.9, "its_components_along_the_axes_μC_per_cm2": {"c": -114}, "quanta_between_branches_μC_per_cm2": {"c": 41.0}, "shifts_along_the_polarisation_Å": {"Mg1": 0.56, "Mg2": 0.56, "Mo": 0.61, "N1": 0.06, "N2": -0.16, "N3": 0.05}, "reference_band_gap_eV": 0.84, "reference_energy_above_the_crystal_meV_per_atom": 85.1, "reference_structure": {"space_group": "Pmmn", "origin_choice": 2, "cell": {"a": 4.297, "b": 7.11, "c": 6.132}, "sites": [["Mg", "2a", 0.25, 0.25, 0.1626], ["Mg", "4e", 0.25, 0.5034, 0.6688], ["Mo", "2b", 0.25, 0.75, 0.17], ["N", "2a", 0.25, 0.25, 0.8282], ["N", "2b", 0.25, 0.75, 0.862], ["N", "4e", 0.25, 0.5198, 0.3232]]}}, "ground_state": {"method": "r²SCAN", "program": "dft", "energy_above_hull_meV_per_atom": 0, "magnetic_order": "none"}, "notes_on_the_results": {"notes": ["The path has a gap at every point that was calculated.", "The remaining notes are on the crystal's structure and ground state.", "Learned potentials relaxed some other structures of this formula and put them higher, and DFT didn't calculate them, so one may still be lower."]}, "run_times": {"this_property": ["r²SCAN relaxation (16 atoms, 48 k-points, 8 steps): 59 s on 4 vCPUs (Intel Xeon).", "r²SCAN relaxation (16 atoms, 90 k-points, 2 steps): 11 s on 16 vCPUs (Intel Xeon).", "r²SCAN single point (16 atoms, 210 k-points): 34 s on 4 vCPUs (Intel Xeon).", "r²SCAN single point with band energies (16 atoms, 120 k-points, bands at 142 k-points): 5 s on 16 vCPUs (AMD EPYC).", "r²SCAN single point with band energies (16 atoms, 120 k-points, bands at 5 k-points): 20 s on 4 vCPUs (Intel Xeon).", "r²SCAN single point with Berry-phase polarisation, 12 runs (16 atoms, 288 k-points): 76 s to 2.8 min each on 4 vCPUs (Intel Xeon), summing to 26 min.", "Together these used 2.0 vCPU-hours."]}}